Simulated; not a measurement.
{"formula": "Rb3SnCl6", "space_group": "P2_1/c", "property": "Mössbauer parameters", "of": {"nucleus": "119Sn"}, "method": {"name": "r²SCAN+rVV10", "program": "dft", "known_error": "In our tests its isomer shifts missed 27 measured ones by 0.12 mm/s on average, and its splittings were typically a quarter off, and too large for tin(II)."}, "notes": ["The parameters are for atoms at rest. Velocities are for the γ ray of 23.87 keV. The splitting has the sign of eQVzz, for the excited level's tabulated quadrupole moment Q of −132 mb (Stone, IAEA, INDC(NDS)-0833, 2021).", "The hyperfine field rests on the calculated magnetic order, leaves out its orbital and dipolar parts, and isn't given as a value. At Sb in Pd₂MnSb it was 15% too large (Phys. Rev. C 13, OSTI 7362589).", "The isomer shift is against CaSnO₃ or SnO₂, from the density at the nucleus by a straight line that is fitted to the measured shifts of 27 sites. How well it ranks similar crystals hasn't been tested.", "Spin–orbit coupling is left out, which can move the gradients at and beside Sn. In our tests it moved some heavy elements' by next to nothing, and Bi's in Bi₂Se₃ by over half.", "The gradients are those of the magnetic state, whose order, uneven filling of the orbitals or slight distortion can give a site a gradient or an asymmetry that the structure's symmetry forbids.", "The remaining notes are on the crystal's structure and ground state.", "r²SCAN+rVV10 can choose the wrong magnetic order, or give one to a crystal that really has none."], "caution": "The crystal's structure or ground state is in some doubt; see the notes after the results.", "values": {"sites": {"Sn": {"isomer_shift_mm_per_s": 2.72, "quadrupole_splitting_mm_per_s": -0.12, "Vzz_1e21_V_per_m2": 1.36, "asymmetry": 0.66, "Vzz_axis": "towards a neighbouring Cl", "contact_hyperfine_field_T": null}}}, "structure": {"cell": {"a": 7.432, "b": 8.155, "c": 12.942, "beta": 123.47}, "sites": [["Rb", "2a", 0, 0, 0], ["Rb", "4e", 0.2153, 0.083, 0.7487], ["Sn", "2d", 0.5, 0, 0.5], ["Cl", "4e", 0.1596, 0.1663, 0.45], ["Cl", "4e", 0.277, 0.725, 0.4328], ["Cl", "4e", 0.3966, 0.047, 0.2744]], "relaxed_in": "r²SCAN+rVV10", "starting_structure": "a calculated one from the Alexandria database"}, "ground_state": {"method": "r²SCAN+rVV10", "program": "dft", "energy_above_hull_meV_per_atom": 88, "magnetic_order": "antiferromagnetic"}, "notes_on_the_results": {"notes": ["At Sn the calculation gives a contact hyperfine field of size 722.6 T.", "By Löwdin's projections, Sn's valence shell holds 1.52 s and 1.57 p electrons, of which the p orbital along the axis of Vzz holds 0.52 electrons, and the two across it 0.52 each on average. These counts move charge from anions to cations, so they compare only between sites with like neighbours, and to about 0.03 electron. In our tests an imbalance of under 0.2 electron followed the gradient poorly. In a few test crystals an s electron was worth about +3.6 mm/s of shift, and a p electron −0.4.", "The remaining notes are on the crystal's structure and ground state.", "In r²SCAN+rVV10, a gap as narrow as this crystal's is often half the real one, or less.", "By the formula's charges, its Sn has a partly filled s shell, so in the real crystal those ions may split into two valences, and have no moments. In our tests the lowest forms of BaBiO₃, SrBiO₃ and BiO₂ had two Bi sites and no moments."]}, "run_times": {"this_property": ["r²SCAN+rVV10 single point with electric field gradients (40 atoms, 32 k-points, spin-polarised): 2.5 min on 16 vCPUs (Intel Xeon).", "r²SCAN+rVV10 single point (40 atoms, 32 k-points, spin-polarised): 3.0 min on 16 vCPUs (Intel Xeon).", "Together these used 90 vCPU-minutes."]}}